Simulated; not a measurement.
{"material": "amorphous Hf₆₆Ba₁₈Al₁₆ oxide", "family": "optical oxide films and glasses", "design": {"base": "Hf", "second": "Ba", "second_percent": 18, "third": "Al", "third_percent": 16, "fourth": null, "fourth_percent": 0}, "nominal_atomic_percent": {"Al": 5.84, "Ba": 6.57, "Hf": 24.09, "O": 63.5}, "method": "One cell of this glass, which learned potentials quenched from the melt and DFT then relaxed. One cell's values scatter about the glass's. Springs kept the hot anions from pairing. So fast a quench leaves more disorder than a real glass has, and the composition may really crystallise or unmix. VASP then calculated the cells in r²SCAN+rVV10 at one k-point, without spin. A cell counts as relaxed if no force is over 0.15 eV/Å. A learned potential proposes how the ions follow a strain or a field, and directions in which it slides are pinned. That can leave one cell's modulus a fifth too high. The moduli are Voigt's averages, an upper bound. Neighbours are counted within 1.32 times the cation's usual distance to its three nearest anions, and their means are over the cations. The mean bond length averages each kind of bond's median. The formation energy is from the elements' crystals and molecules, whose runs had their own cutoff and k-meshes, with no correction. The electrons' responses are plain r²SCAN's. The spectrum is of independent electrons on a finer mesh, with the empty bands raised by HSE06's shift. Tauc's line is fitted where α is 30,000 to 200,000 per cm, and no gap is given where it ends well below the cells' lowest transitions. The index is at 633 nm, from ε∞ in a finite field, with that spectrum's dispersion.", "check_against_measurements": {"summary": "Against measurements on dense films and bulk glasses of oxides and oxynitrides, this method's mean error, and its root-mean-square error in a change, were: density 1% low and 5% (45 cases); Young's modulus 18% low and 21% (29 cases); index 1% high and 3% (34 cases); dielectric constant κ 3% low and 37% (76 cases); Tauc gap 13% low and 23% (31 cases, and 1 with no value). Over amorphous materials of all sorts, they were 1% high and 2% for 50 bond lengths, and 1% high and 13% for 53 coordination numbers. No formation energy or thermal conductivity was compared.", "properties": {"density": {"bar": "met", "least_change_taken_as_resolved": "12%"}, "Young's modulus": {"bar": "missed, with an error in a change of 21% (23% among films), against a bar of 11% and 64% for predicting no change", "least_change_taken_as_resolved": "26%"}, "refractive index": {"bar": "missed, with an error in a change of 4.1% among films, against a bar of 3.5% and 19% for predicting no change", "least_change_taken_as_resolved": "7%"}, "dielectric constant κ": {"bar": "missed, with an error in a change of 37% (45% among films), against a bar of 15% and 90% for predicting no change", "least_change_taken_as_resolved": "57%"}, "Tauc gap": {"bar": "missed, with an error in a change of 23%, against a bar of 9% and 39% for predicting no change", "least_change_taken_as_resolved": "26%"}, "mean bond length": {"bar": "missed, with an error in a change of 2.7% among films, against a bar of 2% and 22% for predicting no change", "least_change_taken_as_resolved": "4%"}, "mean coordination number": {"bar": "missed, with an error in a change of 13% (15% among films), against a bar of 10% and 69% for predicting no change", "least_change_taken_as_resolved": "17%"}}}, "atoms_in_the_cell": {"Al": 6, "Ba": 7, "Hf": 25, "O": 66}, "density_g_per_cm3": 7.733, "youngs_modulus_gpa": 122.354, "mean_coordination": 6.289, "mean_bond_length_angstrom": 2.22, "formation_energy_ev_per_atom": -3.581, "bulk_modulus_gpa": 104.12, "shear_modulus_gpa": 46.91, "failures": [], "structure_from_the_learned_potential": {"cubic_cell_side_angstrom": 11.29, "positions_angstrom": {"Al": [[9.621, 5.841, 7.734], [0.863, 5.428, 9.79], [5.908, 10.663, 1.471], [5.214, 8.426, 10.593], [9.029, 8.944, 7.11], [6.165, 9.432, 6.211]], "Ba": [[8.801, 6.422, 10.937], [7.61, 2.233, 0.543], [0.111, 9.089, 9.341], [10.294, 10.469, 1.527], [0.273, 5.949, 3.265], [8.862, 2.798, 4.705], [7.976, 8.398, 3.291]], "Hf": [[11.15, 9.176, 4.873], [5.104, 2.481, 3.014], [3.465, 10.182, 8.128], [6.809, 5.199, 2.633], [2.814, 10.986, 1.257], [3.247, 4.801, 8.381], [1.33, 1.695, 3.654], [10.13, 3.156, 9.423], [7.613, 9.942, 10.333], [7.742, 0.805, 7.69], [4.828, 1.659, 10.275], [6.72, 3.917, 8.059], [2.422, 7.25, 0.373], [3.604, 1.89, 6.642], [0.055, 0.486, 6.653], [6.011, 7.0, 7.785], [0.803, 3.754, 6.501], [4.378, 10.913, 4.338], [10.946, 2.447, 0.972], [4.183, 7.952, 3.242], [2.748, 7.764, 6.118], [2.626, 3.336, 0.881], [4.903, 4.98, 11.039], [1.626, 1.759, 9.396], [4.523, 4.966, 5.533]], "O": [[6.682, 5.162, 0.659], [11.005, 1.441, 10.396], [6.611, 0.477, 9.584], [4.736, 0.282, 0.485], [11.282, 2.342, 7.889], [3.777, 6.619, 4.709], [5.761, 0.507, 2.932], [9.728, 1.736, 2.245], [8.553, 10.194, 8.407], [2.62, 6.018, 9.888], [7.323, 8.239, 6.79], [1.449, 0.055, 8.339], [2.651, 1.353, 11.118], [0.189, 11.247, 4.608], [0.534, 6.671, 11.097], [0.204, 3.161, 4.593], [2.675, 4.194, 5.765], [4.812, 8.747, 7.172], [1.289, 5.255, 7.95], [10.682, 8.55, 3.078], [3.175, 9.125, 4.704], [3.196, 5.174, 0.984], [10.403, 5.181, 9.244], [7.039, 3.149, 2.839], [0.877, 3.615, 1.962], [9.247, 8.995, 5.326], [2.323, 2.96, 7.935], [2.729, 0.102, 3.304], [7.659, 11.022, 0.902], [4.481, 7.076, 0.063], [4.544, 1.779, 4.852], [1.963, 9.373, 0.456], [7.932, 5.564, 8.336], [5.879, 6.967, 2.874], [0.999, 3.663, 10.452], [2.164, 8.778, 7.731], [3.603, 3.52, 10.115], [10.259, 4.743, 6.51], [6.59, 8.14, 9.498], [9.432, 0.952, 6.565], [3.816, 11.145, 6.331], [10.91, 9.879, 6.926], [8.605, 5.842, 2.939], [6.073, 3.214, 9.875], [3.015, 2.596, 2.768], [6.287, 5.479, 6.422], [5.743, 9.324, 4.502], [5.138, 4.414, 3.748], [1.742, 1.616, 5.823], [3.835, 1.025, 8.648], [9.818, 7.557, 7.876], [9.626, 3.647, 0.041], [6.575, 11.066, 6.508], [2.513, 7.348, 2.33], [3.921, 6.338, 7.185], [0.991, 0.862, 1.723], [7.08, 2.509, 6.724], [6.235, 9.178, 0.482], [5.317, 5.538, 9.121], [8.38, 2.606, 8.876], [0.926, 7.519, 5.36], [4.717, 3.595, 7.274], [4.82, 2.987, 0.95], [4.085, 9.503, 9.845], [4.357, 9.775, 2.242], [9.235, 9.042, 10.933]]}}, "structure_relaxed_by_dft": {"cubic_cell_side_angstrom": 11.256, "positions_angstrom": {"Al": [[9.585, 5.831, 7.705], [0.855, 5.411, 9.753], [5.897, 10.636, 1.473], [5.195, 8.41, 10.592], [9.022, 8.928, 7.081], [6.155, 9.397, 6.191]], "Ba": [[8.817, 6.396, 10.926], [7.586, 2.236, 0.543], [0.121, 9.065, 9.324], [10.29, 10.417, 1.514], [0.233, 5.904, 3.272], [8.834, 2.789, 4.7], [7.946, 8.392, 3.244]], "Hf": [[11.123, 9.142, 4.857], [5.093, 2.47, 3.006], [3.46, 10.153, 8.108], [6.805, 5.187, 2.622], [2.81, 10.955, 1.25], [3.246, 4.786, 8.355], [1.319, 1.69, 3.637], [10.098, 3.139, 9.392], [7.591, 9.909, 10.299], [7.708, 0.803, 7.661], [4.82, 1.647, 10.242], [6.698, 3.912, 8.042], [2.403, 7.21, 0.381], [3.598, 1.891, 6.618], [0.069, 0.484, 6.627], [6.0, 6.98, 7.77], [0.797, 3.748, 6.475], [4.37, 10.88, 4.338], [10.901, 2.423, 0.97], [4.164, 7.929, 3.232], [2.734, 7.728, 6.103], [2.616, 3.312, 0.88], [4.891, 4.955, 11.005], [1.633, 1.763, 9.361], [4.52, 4.954, 5.51]], "O": [[6.669, 5.151, 0.655], [10.957, 1.425, 10.36], [6.573, 0.484, 9.538], [4.737, 0.288, 0.492], [11.253, 2.335, 7.863], [3.774, 6.604, 4.696], [5.765, 0.498, 2.93], [9.694, 1.711, 2.26], [8.531, 10.176, 8.38], [2.612, 6.0, 9.862], [7.314, 8.22, 6.788], [1.443, 0.056, 8.302], [2.651, 1.344, 11.083], [0.205, 11.208, 4.583], [0.513, 6.634, 11.068], [0.188, 3.159, 4.577], [2.67, 4.194, 5.745], [4.803, 8.733, 7.162], [1.286, 5.252, 7.918], [10.656, 8.509, 3.065], [3.139, 9.104, 4.692], [3.175, 5.153, 0.977], [10.371, 5.154, 9.203], [7.031, 3.142, 2.832], [0.869, 3.579, 1.969], [9.209, 8.97, 5.292], [2.313, 2.961, 7.893], [2.736, 0.118, 3.294], [7.641, 10.997, 0.872], [4.458, 7.054, 0.071], [4.537, 1.779, 4.838], [1.944, 9.341, 0.459], [7.903, 5.564, 8.33], [5.864, 6.942, 2.863], [0.985, 3.642, 10.406], [2.159, 8.749, 7.716], [3.576, 3.498, 10.075], [10.208, 4.724, 6.481], [6.562, 8.131, 9.483], [9.409, 0.948, 6.554], [3.785, 11.117, 6.315], [10.867, 9.841, 6.894], [8.61, 5.836, 2.896], [6.045, 3.225, 9.865], [3.008, 2.586, 2.766], [6.288, 5.459, 6.398], [5.708, 9.267, 4.492], [5.129, 4.401, 3.722], [1.734, 1.633, 5.794], [3.806, 1.032, 8.62], [9.796, 7.542, 7.867], [9.589, 3.64, 0.043], [6.549, 11.038, 6.453], [2.49, 7.308, 2.338], [3.928, 6.323, 7.161], [0.997, 0.855, 1.701], [7.032, 2.494, 6.698], [6.233, 9.137, 0.515], [5.298, 5.518, 9.09], [8.34, 2.6, 8.836], [0.911, 7.475, 5.356], [4.706, 3.59, 7.257], [4.798, 2.978, 0.941], [4.079, 9.503, 9.842], [4.339, 9.749, 2.232], [9.213, 9.004, 10.902]]}}, "run_times": ["melt and quench on the learned potential PET-MAD-S 1.6 (with VASP's single points, to correct its pressure), 6 runs (99 to 104 atoms): 4,669 to 8,162 s each on 4 vCPUs (AMD EPYC, Intel Xeon).", "r²SCAN+rVV10 relaxation in VASP, 6 runs (99 to 104 atoms): 313 to 1,071 s each on 16 vCPUs (AMD EPYC, Intel Xeon).", "r²SCAN response to a field in VASP, 4 runs (99 to 101 atoms): 1,010 to 2,161 s each on 16 vCPUs (AMD EPYC, Intel Xeon).", "r²SCAN+rVV10 force constants in VASP, 4 runs (99 to 101 atoms): 549 to 1,147 s each on 16 vCPUs (AMD EPYC, Intel Xeon).", "r²SCAN+rVV10 elastic constants in VASP, 6 runs (99 to 104 atoms): 911 to 1,730 s each on 16 vCPUs (AMD EPYC, Intel Xeon).", "HSE06 levels in VASP, 4 runs (99 to 101 atoms): 273 to 371 s each on 16 vCPUs (AMD EPYC).", "r²SCAN optical spectrum in VASP, 4 runs (99 to 101 atoms): 624 to 970 s each on 16 vCPUs (AMD EPYC)."]}